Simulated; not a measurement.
{"material": "amorphous Fe₅₉Co₂₁Zr₁₃Ga₇", "nominal_atomic_percent": {"Co": 21.0, "Fe": 59.0, "Ga": 7.0, "Zr": 13.0}, "how_its_cells_were_made": "The learned potential PET-OMat-S 1.0 cooled 4 melts of about 100 atoms (starting temperature 1600 to 1800 K) at 12 to 14 K/ps, with its pressure corrected to DFT's, to 45% of their starting temperature, and then to 300 K in a few ps. VASP, in r²SCAN at one k-point, with collinear spin from a ferromagnetic start, then relaxed each glass's atoms and volume at 0 K. So fast a quench leaves more disorder than a real glass has, and the composition may really crystallise or unmix.", "cell": "Number 2 of 4. One cell's values scatter about the glass's.", "atoms_in_the_cell": {"Co": 21, "Fe": 59, "Ga": 7, "Zr": 13}, "structure": {"method": "A learned potential's quench, relaxed in r²SCAN by VASP.", "cubic_cell_side_angstrom": 11.01, "positions_angstrom": {"Co": [[9.26, 7.29, 1.05], [3.86, 0.89, 2.12], [9.96, 9.09, 10.63], [3.73, 1.58, 4.52], [2.44, 10.1, 1.05], [4.99, 4.37, 1.49], [3.21, 2.96, 7.48], [2.14, 7.28, 9.37], [8.86, 6.45, 7.27], [2.8, 5.32, 1.54], [1.83, 4.96, 3.73], [9.95, 4.73, 0.6], [5.61, 3.95, 10.22], [3.09, 9.33, 8.25], [6.71, 0.55, 10.26], [7.46, 4.66, 6.79], [8.95, 0.32, 0.04], [9.04, 9.57, 1.83], [1.06, 3.6, 8.19], [0.97, 3.8, 1.49], [10.79, 7.66, 5.98]], "Fe": [[10.49, 0.91, 5.22], [8.76, 7.01, 9.68], [10.22, 3.84, 6.34], [1.33, 5.12, 10.48], [10.44, 9.62, 4.46], [7.23, 7.67, 2.2], [5.55, 2.06, 0.75], [4.78, 10.33, 4.17], [7.64, 9.26, 10.81], [3.12, 3.12, 2.68], [3.54, 8.8, 2.67], [4.87, 6.95, 1.57], [7.65, 0.98, 1.88], [1.66, 1.54, 1.38], [0.21, 6.03, 8.09], [10.32, 8.34, 8.34], [3.48, 3.77, 5.29], [8.94, 5.55, 2.74], [8.76, 11.0, 6.5], [5.99, 7.61, 10.47], [9.75, 7.71, 3.38], [3.72, 6.16, 6.02], [6.68, 0.65, 7.72], [3.79, 8.6, 5.91], [10.35, 5.74, 4.79], [2.68, 5.29, 8.29], [2.24, 7.4, 0.86], [10.62, 1.76, 7.51], [1.92, 7.44, 7.05], [0.45, 8.76, 1.83], [0.35, 6.1, 2.09], [9.96, 2.37, 1.56], [6.52, 5.44, 3.05], [8.25, 2.38, 6.53], [6.49, 0.79, 5.36], [0.07, 7.03, 10.59], [5.41, 9.86, 9.12], [6.92, 3.09, 8.55], [0.19, 10.91, 0.63], [5.62, 2.72, 6.48], [1.33, 9.27, 10.15], [1.37, 5.08, 6.07], [4.93, 4.64, 7.82], [8.47, 1.69, 4.16], [8.68, 8.6, 6.33], [10.13, 0.38, 2.79], [3.83, 8.62, 10.6], [4.04, 0.2, 10.77], [8.22, 4.13, 4.63], [6.15, 6.9, 6.56], [7.99, 3.41, 2.27], [8.68, 1.45, 8.86], [8.31, 10.06, 8.69], [4.15, 5.91, 10.38], [4.42, 7.31, 8.26], [7.1, 8.16, 8.36], [5.43, 7.86, 4.08], [5.77, 4.96, 5.28], [6.71, 5.83, 8.8]], "Ga": [[4.88, 1.8, 8.99], [7.97, 2.72, 10.89], [1.64, 1.87, 6.02], [4.12, 5.63, 3.57], [7.85, 6.72, 4.76], [10.59, 10.83, 9.08], [6.2, 9.45, 6.42]], "Zr": [[5.81, 2.65, 3.54], [10.96, 2.37, 10.27], [1.72, 7.55, 4.16], [3.13, 3.23, 10.67], [9.3, 4.35, 8.81], [0.9, 10.01, 6.68], [7.25, 5.48, 0.47], [10.97, 3.16, 3.83], [4.04, 0.27, 6.68], [1.8, 10.92, 3.67], [2.14, 0.8, 8.98], [5.59, 9.89, 1.41], [7.74, 9.85, 4.01]]}}, "density": {"method": "The volume that VASP's r²SCAN gave after the learned potential's quench.", "known_error": "Against 31 measured amorphous metals it was 3% high on average, and its root-mean-square error in a change was 9%.", "g_per_cm3": 7.72}}